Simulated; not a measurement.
{"formula": "LaNi2SnSb", "space_group": "P4/nmm", "property": "relaxed structure and formation energy", "method": {"name": "r²SCAN", "program": "dft", "known_error": "On compounds other than oxides and halides in our tests, it missed measured formation enthalpies by 0.06 eV per atom and volumes by 1.6% on average. Its competing phases and elements may have used any of our builds. Put on one zero, their energies agreed within 0.13 meV per atom in nine of ten, but about one magnetic run in fifty ended in another state."}, "notes": ["A learned potential took the relaxation's first steps, and DFT finished it. No distortion of lower symmetry was looked for, except any that an order of spins or orbitals brings, so the crystal may be unstable against one.", "The values with spin–orbit coupling rest on a further run, with no atom moved. All the others leave it out.", "The hull is built from a list of measured and predicted phases of these elements, in the same method. Most of those were relaxed by a learned potential and then loosely by DFT, which in a few left the potential's cell as it was.", "In our tests the cohesive energies of 22 transition metals missed by 0.4 eV per atom on average, and a compound carries its elements' errors in proportion.", "The states at the Fermi level are averaged over about 0.1 eV.", "A label such as Ni1 counts that element's sites, in the structure's order.", "r²SCAN puts grey tin, the reference for Sn, about 0.1 eV per atom too far below white tin, the metal (against the real difference in Mehl et al., arXiv:2010.07168). So a metal's formation energy can be about 0.1 eV too high for each Sn atom, as our fit to measured intermetallics also finds, with a wide scatter. That changes its energy above the hull only where elemental Sn is a competing phase."], "values": {"formation_energy_eV_per_atom": -0.612, "energy_above_hull_meV_per_atom": 109, "cohesive_energy_eV_per_atom": 4.42, "band_gap_eV": 0.0, "states_at_fermi_level_per_eV_per_atom": 0.69, "unenhanced_sommerfeld_coefficient_mJ_per_K2_per_mol_of_atoms": 1.62, "density_g_per_cm3": 8.08, "volume_Å3_per_atom": 20.42, "magnetic_order": "none", "formation_energy_with_spin_orbit_eV_per_atom": -0.611, "band_gap_with_spin_orbit_eV": 0.0, "states_at_fermi_level_with_spin_orbit_per_eV_per_atom": 0.69, "dimensions_of_bonding": 3, "is_polar": false, "nearest_neighbours_Å": {"Ni–Sb": 2.55, "Ni–Sn": 2.58, "La–Ni": 3.29}, "neighbours": {"La": "8 Ni (4 at 3.29 and 4 at 3.50 Å), 5 Sn (4 at 3.41 and 1 at 3.62 Å) and 4 Sb at 3.44 Å", "Ni1": "4 Sn at 2.58 Å, 4 Ni at 3.20 Å and 4 La at 3.29 Å", "Ni2": "4 Sb at 2.55 Å, 1 Sn at 2.58 Å and 4 La at 3.50 Å", "Sn": "5 Ni at 2.58 Å and 5 La (4 at 3.41 and 1 at 3.62 Å)", "Sb": "4 Ni at 2.55 Å, 4 Sb at 3.20 Å and 4 La at 3.44 Å"}, "lowest_mixture_of_other_formulas": [{"formula": "Ni3Sn2", "space_group": "Pnma", "share_of_atoms": 0.5, "formation_energy_eV_per_atom": -0.215, "structure_is_from": "the Materials Project"}, {"formula": "LaSb", "space_group": "Fm-3m", "share_of_atoms": 0.4, "formation_energy_eV_per_atom": -1.534, "structure_is_from": "the Materials Project"}, {"formula": "Ni", "share_of_atoms": 0.1}], "energy_above_that_mixture_meV_per_atom": 109}, "structure": {"origin_choice": 2, "cell": {"a": 4.531, "c": 9.943}, "sites": [["La", "2c", 0.25, 0.25, 0.2402], ["Ni", "2a", 0.75, 0.25, 0], ["Ni", "2c", 0.25, 0.25, 0.6171], ["Sn", "2c", 0.25, 0.25, 0.8762], ["Sb", "2b", 0.75, 0.25, 0.5]], "relaxed_in": "r²SCAN", "before_relaxation": {"source": "a calculated one from the Open Quantum Materials Database", "space_group": "P4/nmm", "origin_choice": 2, "cell": {"a": 4.544, "c": 9.999}, "sites": [["La", "2c", 0.25, 0.25, 0.2404], ["Ni", "2a", 0.75, 0.25, 0], ["Ni", "2c", 0.25, 0.25, 0.619], ["Sn", "2c", 0.25, 0.25, 0.8751], ["Sb", "2b", 0.75, 0.25, 0.5]]}}, "notes_on_the_results": {"notes": ["The formation energy is relative to double hcp La, ferromagnetic fcc Ni, grey Sn and rhombohedral Sb.", "Another structure of this formula, one from OQMD in space group P4/nmm too but with its atoms arranged differently, lies 101 meV per atom below the crystal. That structure has a formation energy of −0.713 eV per atom and 20.1 Å³ per atom, and is listed with 10 atoms in its primitive cell. On its own mesh of k-points, that structure's gap is zero in r²SCAN.", "No lower state came from starting with parallel or opposed spins."]}, "run_times": {"relaxation_and_ground_state": ["The learned potential PET-OMat, first guess at the structure, which DFT may not use (10 atoms): 11 s on 4 vCPUs (AMD EPYC).", "r²SCAN single point, 9 runs (10 atoms): from 7 s (196 k-points, light settings) to 58 s (192 k-points, spin-polarised, light settings) on 4 vCPUs (Intel Xeon), summing to 3.8 min.", "r²SCAN single point, 3 runs (20 atoms, spin-polarised, light settings): from 16 s (98 k-points) to 31 s (96 k-points) on 16 vCPUs (Intel Xeon), summing to 75 s.", "r²SCAN relaxation (10 atoms, 192 k-points, 4 steps): 10 s on 16 vCPUs (Intel Xeon).", "r²SCAN single point with band energies (10 atoms, 216 k-points, bands at 121 k-points): 7 s on 16 vCPUs (Intel Xeon).", "r²SCAN single point with density of states (10 atoms, 147 k-points, 1,176-point k-mesh for the density of states): 9 s on 16 vCPUs (Intel Xeon).", "r²SCAN+SOC single point with density of states (10 atoms, 147 k-points, 1,176-point k-mesh for the density of states): 38 s on 16 vCPUs (Intel Xeon).", "Together these used 53 vCPU-minutes."]}}